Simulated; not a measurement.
{"formula": "Li3Mn3CrO8", "space_group": "C2/m", "property": "effective masses", "method": {"name": "r²SCAN+U without spin–orbit coupling or phonons, as the bare bands' conductivity masses, averaged over each edge's carriers at 300 K", "program": "The DFT code and BoltzTraP2 26.3.1"}, "notes": ["A carrier's mass is the harmonic mean over directions.", "The distance to the next band is the least at one k-point, among the states within 0.1 eV of the edge.", "The moments are held in their order, which a real crystal may have lost at 300 K. Another order, even of nearly the same energy, can halve or double a heavy mass.", "Values are capped at 50 mₑ. A heavier mass is only rough, and the interpolation's noise can make it far too light.", "These masses can depend strongly on the U, and with the same U two codes differed by a quarter in one of our tests. Real carriers in such a crystal may hop as small polarons, which are left out.", "The remaining notes are on the crystal's structure and ground state.", "In our tests on oxides, the gap in r²SCAN with a U missed measured ones by 0.5 eV on average, and was about as often too wide as too narrow.", "r²SCAN+U can choose the wrong magnetic order, or give one to a crystal that really has none."], "caution": "Some of these results are doubtful; see the notes after them.", "structure": {"cell": {"a": 10.017, "b": 5.885, "c": 6.022, "beta": 126.38}, "sites": [["Li", "2a", 0, 0, 0], ["Li", "4e", 0.25, 0.25, 0], ["Mn", "2d", 0, 0.5, 0.5], ["Mn", "4f", 0.25, 0.25, 0.5], ["Cr", "2c", 0, 0, 0.5], ["O", "4i", 0.2422, 0, 0.7018], ["O", "4i", 0.2642, 0, 0.2484], ["O", "8j", 0.0085, 0.254, 0.2927]], "relaxed_in": "r²SCAN+U (U = 1.7 eV on Mn and 1 eV on Cr)", "starting_structure": "a calculated one from the Alexandria database"}, "values": {"electron_mass_mₑ": 2.3, "electron_masses_by_direction_mₑ": {"along b": 1.0, "along a": 3.2, "normal to the ab plane": "over 50"}, "electron_density_of_states_mass_mₑ": 5.4, "effective_density_of_conduction_states_at_300_K_per_cm3": 3.2e+20, "distance_to_the_next_conduction_band_of_its_spin_eV": 0.45, "hole_mass_mₑ": 6.8, "hole_masses_by_direction_mₑ": {"along a": 4.2, "along b": 5.0, "normal to the ab plane": "over 50"}, "hole_density_of_states_mass_mₑ": 13, "effective_density_of_valence_states_at_300_K_per_cm3": 1.2e+21, "distance_to_the_next_valence_band_of_its_spin_eV": 0.05}, "ground_state": {"method": "r²SCAN+U", "program": "dft", "energy_above_hull_meV_per_atom": 81, "magnetic_order": "antiferromagnetic", "kind_of_order_is_decided_in_this_method": false}, "notes_on_the_results": {"notes": ["Electrons: 1.02 mₑ along b, 3.16 along a and 260 normal to the ab plane, with a harmonic mean of 2.30. Their density-of-states mass, with all bands and valleys, is 5.44 mₑ. At the edge's own wavevector, the next band of its spin lies 0.53 eV higher. Among the states within 0.1 eV of the edge, that vertical distance falls to about 0.45 eV.", "Holes: 4.16 mₑ along a, 5.02 along b and 840 normal to the ab plane, with a harmonic mean of 6.81. Their density-of-states mass, with all bands and valleys, is 13.3 mₑ. At the edge's own wavevector, the next band of its spin lies 0.12 eV lower. Among the states within 0.1 eV of the edge, that vertical distance falls to about 0.05 eV.", "The gap of these bands, 0.80 eV, is well under HSE06's, 2.03, but HSE06 can overstate the gaps of such compounds, so either may be the nearer.", "The magnetic cell is twice as large as the crystal's primitive cell. That folds the bands, so the next band can be the same one, brought from another wavevector.", "A check of the slopes at some points suggests that the interpolation makes the holes about 7% too light.", "The remaining notes are on the crystal's structure and ground state.", "The magnetic order is undecided, since the lowest states are too close to rank with confidence."], "on_the_method": {"known_error": "We have no test on magnets or on bands as narrow as its holes', whose masses depend strongly on the functional and the U, and whose real carriers often hop as small polarons."}}, "run_times": {"this_property": ["r²SCAN+U single point with band energies, 6 runs (30 atoms, 147 k-points, spin-polarised): from 22 s (bands at 1 k-point) to 5.4 min (bands at 320 k-points) on 16 vCPUs (Intel Xeon), summing to 13 min.", "BoltzTraP2, band interpolation and Boltzmann transport (30 atoms, 8 bands, 578 irreducible k-points): 7 s on 4 vCPUs (Intel Xeon).", "Together these used 3.4 vCPU-hours."]}}